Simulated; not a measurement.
{"formula": "YCuTe2", "space_group": "P3m1", "property": "Bader charges", "method": {"name": "r²SCAN+rVV10, with Bader's analysis of the density", "program": "our DFT code", "known_error": "In our tests on over 100 crystals, our DFT code's and VASP's mean charges of an element differed by 0.01 e in the median, and by about 0.3 e at most, in perchlorates, where our DFT code's match a calculation with all the electrons."}, "notes": ["Sites are numbered by element in the order of the structure's list, and are given only where an element's atoms differ by 0.05 e or more.", "A Bader charge is not an oxidation state: in a salt it's usually smaller, and in an alloy it also counts how the atoms share the space.", "Our own script averages the atoms' charges, and gives any maximum of the density on a bond between two like atoms of a non-metal or metalloid to those atoms.", "The values leave out spin–orbit coupling.", "The remaining notes are on the crystal's structure and ground state.", "r²SCAN+rVV10 puts Cu's and Ag's filled d levels too high, so such a compound's gap is typically 0.6 to 1.1 eV too narrow, and can close.", "With spin–orbit coupling a gap in r²SCAN+rVV10 is usually too narrow, so it needn't be nearer the real one than the gap without."], "caution": "The crystal's structure or ground state is in some doubt; see the notes after the results.", "values": {"mean_charges_e": {"Y": 1.82, "Cu": 0.21, "Te": -1.01}, "charges_of_unlike_sites_e": {"Te1": -1.09, "Te2": -0.94}, "mean_basin_volumes_Å3": {"Y": 16.3, "Cu": 16.2, "Te": 39.2}}, "structure": {"cell": {"a": 4.323, "c": 6.856}, "sites": [["Y", "1a", 0, 0, 0], ["Cu", "1b", "1/3", "2/3", 0.3732], ["Te", "1b", "1/3", "2/3", 0.7523], ["Te", "1c", "2/3", "1/3", 0.2771]], "relaxed_in": "r²SCAN+rVV10", "starting_structure": "a calculated one from the Open Quantum Materials Database"}, "ground_state": {"method": "r²SCAN+rVV10", "program": "our DFT code", "energy_above_hull_meV_per_atom": 29, "magnetic_order": "none"}, "notes_on_the_results": {"notes": ["The remaining notes are on the crystal's structure and ground state.", "Another structure of this formula, one from the Materials Project in space group P2/m, lies 7 meV per atom below the crystal."]}, "run_times": {"this_property": ["Our DFT code, r²SCAN+rVV10 single point with Bader charges (4 atoms, 450 k-points): 15 s on 4 vCPUs (AMD EPYC)."]}}